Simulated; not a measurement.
{"formula": "BiZnO3", "space_group": "R3", "property": "quasiparticle band gap", "method": {"name": "G₀W₀ from r²SCAN with the DFT code's correction for the incomplete basis and the self-energy's off-diagonal terms, without phonons or spin–orbit coupling, but for the values that name the coupling", "program": "The DFT code, with the basis correction and the off-diagonal terms from", "known_error": "In our tests on 8 compounds of Zn, G₀W₀ from r²SCAN with the basis correction and the self-energy's diagonal alone missed 4 measured band gaps by 0.3 eV on average (by 11% in the median) and by 0.6 at worst, and was too wide in 3 and too narrow in 1. It lay from 0.13 eV below to 1.20 eV above the 4 measured optical gaps, which excitons can lower, and differed from them by 18% in the median. Spin–orbit coupling was included in those tests. This record also has the off-diagonal terms, which usually narrow the gaps of Zn's oxides. With them and with spin–orbit coupling, in 3 compounds of Zn, G₀W₀ from r²SCAN missed 3 measured band gaps by 0.2 eV on average (by 9% in the median) and by 0.3 at worst, and was too wide in 2 and too narrow in 1. In our tests on nine simple compounds of Tl, Pb or Bi, with an extrapolated basis, G₀W₀ from r²SCAN was 0.3 eV too wide on average with spin–orbit coupling."}, "notes": ["For the gap with spin–orbit coupling, each band edge is moved as the coupling moves it in r²SCAN.", "Coordinates of k are in the reciprocal axes of the conventional cell."], "caution": "The crystal's structure or ground state is in some doubt; see the notes after the results.", "structure": {"cell": {"a": 5.568, "c": 14.167}, "sites": [["Bi", "3a", 0, 0, 0], ["Bi", "3a", 0, 0, 0.2759], ["Zn", "3a", 0, 0, 0.4895], ["Zn", "3a", 0, 0, 0.771], ["O", "9b", 0.0138, 0.3126, 0.8756], ["O", "9b", 0.0292, 0.6181, 0.0458]], "relaxed_in": "r²SCAN", "starting_structure": "a calculated one from the Alexandria database"}, "values": {"band_gap_eV": 1.63, "gap_type": "indirect", "valence_top_at": "near k = (0.13, 0.12, 1.5)", "conduction_bottom_at": "Γ", "least_direct_gap_eV": 2.29, "least_direct_gap_at": "near k = (0.3, −0.1, 0.1)", "numerical_error_eV": 0.25, "quasiparticle_weight_at_valence_top": 0.73, "quasiparticle_weight_at_conduction_bottom": 0.76, "gap_between_the_same_states_in_r²SCAN_eV": 0.82, "gap_between_the_same_states_with_bare_exchange_eV": 6.8, "band_gap_with_spin_orbit_eV": 1.63, "least_direct_gap_with_spin_orbit_eV": 2.28}, "ground_state": {"method": "r²SCAN", "program": "dft", "energy_above_hull_meV_per_atom": 116, "band_gap_eV": 0.82, "band_gap_with_spin_orbit_eV": 0.81, "magnetic_order": "none"}, "notes_on_the_results": {"notes": ["On 128 k-points, with the screening and the empty bands cut off at 100 eV, G₀W₀'s gap is an unconverged 1.52 eV between the two states that form the edges with the basis correction, but before the bands mix. Extrapolating the mesh, from 64 and 128 points, changes that by 0.00 eV. The DFT code's own correction for the incomplete basis, taken from two further runs on that finer mesh, one without it and one with it and with the program's own choice of bands and screening cutoff, changes it by +0.10 eV. The self-energy's off-diagonal terms, which let the bands mix, are from one more run on that mesh, and change the gap by +0.01 eV. The numerical error is about ±0.25 eV, mostly from the basis. The basis's share of that error isn't measured for this crystal, but is taken as 40% of the correction, and at least 0.25 eV. That of the mixing isn't estimated, and is left out.", "Where r²SCAN mixes Zn's filled 3d levels into the valence top, the off-diagonal terms can undo part of that and raise the top, though no second code has checked by how much.", "The weights Z, the gaps between the same states and any remark on the bands' order are for the states before they mix.", "The compact d levels of Zn converge very slowly with the basis in GW, so where they form a band edge, the gap rests on the DFT code's correction for that basis, and may be off by a few tenths of an eV. Its accuracy isn't established for Zn, where the error may be larger.", "Spin–orbit coupling changes r²SCAN's gap by under 0.02 eV.", "The quasiparticle equation is linearised, but for the off-diagonal terms' effect, which is the difference between its roots with and without them. The weights Z are from the runs without the basis correction.", "The DFT code gives the quasiparticle levels and their correction for the basis, and our own scripts extrapolate them in k-points and interpolate them onto a denser mesh of k-points.", "The remaining notes are on the crystal's structure and ground state.", "Another structure of this formula, one from the Materials Project in space group P2_1/c, lies 21 meV per atom below the crystal."]}, "run_times": {"this_property": ["G₀W₀@r²SCAN quasiparticle energies with their ground state (10 atoms, 4×4×4 k-mesh, 333 bands, 100 eV screening cutoff): 63 s on 4 vCPUs (Intel Xeon).", "G₀W₀@r²SCAN quasiparticle energies with their ground state (10 atoms, 128 k-points, 333 bands, 100 eV screening cutoff): 58 s on 16 vCPUs (AMD EPYC).", "r²SCAN single point with band energies, 2 runs (10 atoms, 6×6×6 k-mesh): 10 s (bands at 26 k-points) and 12 s (bands at 2 k-points) on 4 vCPUs.", "G₀W₀@r²SCAN quasiparticle energies without the basis correction, with their ground state (10 atoms, 128 k-points, 333 bands, 100 eV screening cutoff): 6.7 min on 4 vCPUs (Intel Xeon).", "G₀W₀@r²SCAN quasiparticle energies with the basis correction, with their ground state (10 atoms, 128 k-points, 224 bands, 100 eV screening cutoff): 6.7 min on 4 vCPUs (Intel Xeon).", "G₀W₀@r²SCAN quasiparticle energies with the basis correction and off-diagonal terms, with their ground state (10 atoms, 128 k-points, 224 bands, 100 eV screening cutoff): 3.9 min on 4 vCPUs (Intel Xeon).", "r²SCAN+SOC single point with band energies (10 atoms, 5×5×5 k-mesh, with a search for the band edges over many further k-points): 4 s on one H100 GPU.", "Together these used 90 vCPU-minutes and 4 s of an H100."]}}